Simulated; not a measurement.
{"formula": "CmTaO4", "space_group": "P2/c", "property": "band gap and magnetic moments under pressure", "method": {"name": "r²SCAN, from cells of slightly less and more volume with the shape and atoms relaxed, at 0 K", "program": "dft", "known_error": "In our tests of r²SCAN on nine mostly stiff crystals without moments, the gap's dE/d ln V was on average 1.0 eV from the measured one and its dE/dP 7 meV per GPa, though a soft crystal's error per GPa can be many times that, and those tests say nothing of a magnet's slopes."}, "notes": ["The slopes leave out spin–orbit coupling, which can change them.", "The remaining notes are on the crystal's structure and ground state.", "Nearly all the compounds of Cm from which the hull is built are copies of like elements' compounds, so a missing competing phase is likelier than usual.", "In a wide-gap oxide of Ti, V, Nb, Ta, Mo or W, the gap in r²SCAN is typically 0 to 15% below the measured edge of absorption, by our tests.", "With spin–orbit coupling a gap in r²SCAN is usually too narrow, so it needn't be nearer the real one than the gap without.", "r²SCAN can choose the wrong magnetic order, or give one to a crystal that really has none."], "values": {"gap_slope_with_pressure_meV_per_GPa": -31.8, "gap_slope_with_log_volume_eV": 4.87, "least_direct_gap_slope_with_log_volume_eV": 5.1, "log_moment_slope_with_log_volume": 0.05, "hydrostatic_bulk_modulus_GPa": 153}, "structure": {"cell": {"a": 5.229, "b": 5.59, "c": 5.41, "beta": 96.72}, "sites": [["Cm", "2e", 0, 0.2341, 0.25], ["Ta", "2f", 0.5, 0.6875, 0.25], ["O", "4g", 0.2557, 0.0927, 0.6097], ["O", "4g", 0.2751, 0.4367, 0.993]], "relaxed_in": "r²SCAN", "starting_structure": "a guess, made by putting other elements into another crystal's structure, with its cell estimated from like compounds, by learned potentials and a fit to DFT's volumes"}, "ground_state": {"method": "r²SCAN", "program": "dft", "energy_above_hull_meV_per_atom": 0, "band_gap_eV": 3.72, "band_gap_with_spin_orbit_eV": 3.18, "magnetic_order": "antiferromagnetic"}, "notes_on_the_results": {"notes": ["With 2% less and more volume (steps of 0.02 in ln V), and the shape and atoms relaxed, in the same magnetic order, the pressure changes by +3.23 and −2.89 GPa, which is a bulk modulus of 153 GPa. Each 1% of volume changes a by 0.23%, b by 0.54% and c by 0.23%, and the angles too.", "The r²SCAN gap changes by −100 meV when squeezed and by +94 meV when stretched, so dE/d ln V is 4.87 eV and dE/dP is −31.8 meV per GPa.", "The least direct gap changes by −104 meV when squeezed and by +100 meV when stretched, so its dE/d ln V is 5.10 eV and its dE/dP is −33.3 meV per GPa.", "The integral of the spin density's size, which is 1.16 μB per atom, changes by −0.11% when squeezed and by +0.10% when stretched, so d ln m/d ln V is 0.05."]}, "run_times": {"this_property": ["r²SCAN relaxation in a fixed cell, 9 runs (12 atoms, 240 k-points, spin-polarised): from 88 s (3 steps) to 4.8 min (8 steps) on 16 vCPUs (Intel Xeon), summing to 25 min.", "r²SCAN single point with band energies, 3 runs (12 atoms, 240 k-points, spin-polarised): from 54 s (bands at 84 k-points) to 80 s (bands at 85 k-points) on 16 vCPUs (Intel Xeon), summing to 3.2 min.", "Together these used 7.5 vCPU-hours."]}}